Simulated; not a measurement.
{"material": "amorphous SiO₂/largely crystalline HfO₂ with an oxide layer of 75% Ta and 25% Mo", "family": "dipole layers between amorphous silica and largely crystalline hafnia", "design": {"dopant": "Mo", "codopant": "Ta", "share": 75}, "added_cations_1e14_per_cm2": {"Mo": 1.81, "Ta": 5.44}, "method": "Learned potentials made this structure. NEP89 quenched the two films, and PET-MAD relaxed them, and then, with every mass set to 25 u, melted the middle of the stack at 5000 K, held it at 3200 K for 4.5 ps, cooled it to 1400 K in 9 ps and then to 100 K, and relaxed it. r²SCAN at 500 eV (PAW, Γ point, dipole correction) then relaxed it for up to 12 steps, towards 0.12 eV/Å. Atoms tagged 0 stayed where the potentials put them, and those tagged 2 moved as one body. The undoped stacks' and crystalline oxides' values were calculated beforehand in the DFT code, with the same PAW files. A threshold shift is the vacuum step of a blank, which is the same stack with a layer of HfO₂, less this stack's.", "check_against_measurements": "This method missed its check: for six elements, differences between mean shifts were 0.32 V off, where 0.25 was allowed and predicting no change gives 0.44. That supports a large change's direction, and not its size. The other quantities are unchecked. No measured shift was compared for Mo.", "limits": "There is no silicon channel, gate metal or fixed charge, and the layer was put at the interface by hand. The potentials have no explicit long-range electrostatics. PET-MAD's energies favour large dipoles more than r²SCAN's do, so it probably exaggerates differences between layers. The slab's free faces can set its gap. The melt's height is fixed by an assumed volume for each oxide, which the added thickness mostly repeats.", "note": "This is one small glass. Its step scatters from glass to glass by 0.6 to 1.2 V, depending on the layer, so only the mean of many is a prediction. A state's shares are as the DFT code divides it among the atoms, and another division would give other shares.", "zero_of_the_shifts": "The blank only adds HfO₂ to HfO₂, which should shift nothing, yet its vacuum step lies 0.26 ± 0.05 V from that of the stack with no layer, for an unknown cause. So the zero of these shifts is unsure by about that much, and those from the blank were mostly more negative than the measured ones.", "threshold_shift_of_all_cells_V": {"mean": -0.332, "standard_error": 0.071, "cells": 123, "mean_from_the_stack_with_no_layer": -0.061}, "r2SCAN": {"vacuum_step_hafnia_less_silica_eV": -1.024, "slab_gap_eV": 2.404, "highest_filled_state_shares": {"O": 0.95, "Si": 0.0, "Hf": 0.04, "Ta": 0.0, "Mo": 0.0}, "lowest_empty_state_shares": {"O": 0.37, "Si": 0.0, "Hf": 0.03, "Ta": 0.02, "Mo": 0.58}, "threshold_shift_V": -0.535, "largest_force_left_eV_per_angstrom": 0.062, "dopants": {"Mo": {"effective_coordination_number": 4.65, "oxygen_bond_angstrom": 1.852, "share_of_its_oxygens_on_Si": 0.0, "share_of_its_oxygens_on_Hf": 0.64}, "Ta": {"effective_coordination_number": 5.08, "oxygen_bond_angstrom": 1.935, "share_of_its_oxygens_on_Si": 0.04, "share_of_its_oxygens_on_Hf": 0.79}}, "Si_O_Si_bridges": 47, "oxygens_on_one_Si": 2, "O_O_bonds": 0}, "structure_from_the_learned_potentials": {"cell_angstrom": [10.5, 10.5, 30.0], "elements": "O O Si O O O O Si Si O O Si O O O Si O O Si Si Si O O Si O O O Si O O Si Si O O O O O Si Si O O O Si Si O O Si O O Si O O O O O O O O O Si O Si Si O O O O Si Si O O Si O Hf O Hf O Hf Hf O O Hf Hf O O O O Hf O O O O O O O Hf O Hf O Hf O Hf O O Hf O O Hf O O O Hf O Hf O O O O O Hf O O O Hf O O O O Hf Hf O Hf Hf Hf O O O Hf O O O O O Hf Ta O O Ta Ta O O O O O O Ta O O O O O O O Mo O Ta O O O O Ta Mo O", "tags": "01110100010100111001001000001100110001001010111011101010000110101111011111221112112122221122211211111212211122222222111112111212122112122221122211111111111111111111111111111", "positions_angstrom": [[2.293, 9.936, 7.168], [7.693, 0.57, 10.111], [5.119, 7.583, 11.961], [2.617, 5.324, 10.839], [10.026, 10.475, 7.373], [9.023, 6.448, 11.989], [7.614, 9.796, 6.064], [3.198, 8.731, 6.574], [0.568, 2.601, 8.641], [3.816, 1.269, 12.425], [9.346, 1.275, 5.276], [3.884, 10.38, 11.57], [1.461, 1.271, 8.649], [9.196, 4.045, 5.408], [5.865, 2.84, 11.919], [6.737, 6.698, 9.616], [4.894, 8.36, 14.775], [6.15, 9.936, 8.22], [1.002, 10.329, 8.068], [7.248, 2.968, 12.753], [3.392, 6.002, 7.45], [3.493, 7.612, 7.727], [7.634, 4.521, 12.958], [0.441, 7.893, 5.774], [5.853, 1.203, 6.258], [0.282, 7.858, 7.415], [1.754, 5.787, 7.516], [6.083, 5.442, 6.716], [8.174, 7.551, 9.772], [4.882, 0.248, 10.32], [0.398, 6.431, 8.226], [9.341, 2.633, 6.197], [6.991, 5.439, 10.623], [3.733, 2.998, 10.409], [2.081, 8.043, 5.502], [0.166, 2.857, 7.099], [4.703, 9.292, 6.092], [2.95, 4.21, 9.696], [6.062, 10.117, 6.604], [10.09, 9.16, 5.192], [3.593, 3.949, 12.842], [6.029, 2.026, 8.719], [2.917, 5.388, 12.439], [9.2, 10.286, 5.968], [0.864, 9.385, 9.351], [1.47, 3.777, 9.223], [0.741, 9.768, 10.906], [9.614, 5.577, 7.63], [10.257, 0.529, 11.176], [4.257, 2.755, 11.933], [9.701, 2.406, 9.538], [6.267, 6.156, 8.158], [3.943, 6.63, 12.542], [4.55, 5.86, 6.249], [2.294, 9.961, 11.394], [10.116, 6.56, 5.262], [7.469, 5.895, 5.942], [5.995, 3.833, 6.719], [8.076, 2.392, 7.177], [6.198, 0.558, 9.414], [4.638, 9.104, 12.238], [9.087, 5.544, 6.053], [8.999, 1.435, 10.649], [3.85, 4.76, 8.42], [10.348, 8.518, 11.465], [6.942, 5.494, 15.299], [5.5, 7.5, 10.355], [9.538, 7.321, 10.716], [6.465, 2.39, 7.202], [8.446, 2.271, 11.916], [0.168, 6.569, 9.799], [7.516, 5.85, 12.117], [6.421, 4.468, 21.077], [8.25, 0.614, 20.578], [4.732, 0.483, 22.798], [8.224, 1.745, 24.377], [7.74, 8.256, 15.078], [1.397, 5.779, 20.651], [3.074, 3.177, 18.874], [6.47, 2.896, 24.806], [2.075, 2.211, 20.254], [9.965, 8.684, 19.221], [9.97, 4.33, 23.275], [9.768, 1.816, 21.046], [4.731, 5.733, 22.793], [9.976, 0.454, 24.751], [1.22, 0.488, 22.794], [4.726, 6.992, 24.374], [4.583, 6.246, 16.12], [3.079, 7.123, 21.033], [9.979, 8.146, 24.804], [8.227, 8.461, 22.991], [4.728, 8.46, 22.986], [9.91, 9.646, 21.115], [4.805, 4.432, 19.139], [4.724, 1.745, 24.377], [5.241, 0.654, 17.001], [4.619, 5.834, 20.644], [7.786, 9.333, 19.079], [6.72, 1.762, 16.02], [3.288, 4.014, 16.949], [1.221, 1.745, 24.376], [0.096, 8.116, 14.555], [1.22, 3.212, 22.984], [1.223, 6.996, 24.371], [3.037, 10.006, 21.077], [0.141, 2.73, 18.007], [7.916, 4.834, 16.843], [6.48, 0.454, 24.749], [4.723, 3.207, 22.982], [2.973, 5.703, 24.736], [9.976, 9.582, 23.278], [8.219, 5.738, 22.794], [2.972, 4.326, 23.272], [8.221, 3.211, 22.986], [1.215, 5.736, 22.791], [1.415, 9.993, 19.022], [3.019, 4.547, 21.171], [6.554, 9.908, 21.239], [9.288, 9.263, 15.694], [4.911, 9.349, 19.398], [2.974, 8.143, 24.802], [2.641, 1.577, 17.657], [4.937, 0.457, 20.718], [10.059, 4.878, 21.082], [6.474, 5.703, 24.75], [8.974, 7.091, 19.734], [6.474, 8.145, 24.808], [2.932, 8.556, 19.535], [6.479, 9.578, 23.28], [8.232, 0.487, 22.796], [0.894, 0.795, 20.728], [8.221, 5.617, 20.651], [6.472, 4.33, 23.277], [4.126, 6.898, 18.754], [9.971, 2.897, 24.804], [2.974, 0.454, 24.745], [8.225, 6.993, 24.378], [2.972, 2.894, 24.802], [1.097, 7.507, 19.581], [5.779, 8.708, 16.986], [1.226, 8.462, 22.98], [9.97, 5.704, 24.746], [2.977, 9.578, 23.277], [6.245, 7.21, 15.669], [6.616, 1.894, 20.828], [8.174, 0.393, 16.297], [3.252, 5.794, 17.296], [6.382, 8.194, 18.817], [6.359, 6.967, 20.31], [0.18, 0.42, 16.419], [6.346, 3.39, 17.263], [8.608, 2.896, 16.43], [7.873, 4.512, 18.96], [2.97, 10.488, 15.39], [0.566, 6.373, 14.895], [5.688, 0.334, 14.61], [7.067, 2.425, 14.232], [9.876, 8.392, 17.256], [6.482, 7.0, 12.715], [1.611, 5.66, 13.418], [7.055, 6.743, 17.511], [7.841, 1.834, 18.729], [9.439, 1.624, 17.562], [2.047, 5.051, 18.874], [6.366, 3.2, 19.373], [4.734, 1.973, 19.333], [3.045, 8.991, 17.432], [9.708, 0.355, 18.922], [1.788, 6.5, 16.258], [1.968, 0.027, 17.114], [4.701, 9.94, 15.732], [9.68, 5.495, 15.742]]}, "structure_after_r2SCAN": {"cell_angstrom": [10.5, 10.5, 30.0], "elements": "O O Si O O O O Si Si O O Si O O O Si O O Si Si Si O O Si O O O Si O O Si Si O O O O O Si Si O O O Si Si O O Si O O Si O O O O O O O O O Si O Si Si O O O O Si Si O O Si O Hf O Hf O Hf Hf O O Hf Hf O O O O Hf O O O O O O O Hf O Hf O Hf O Hf O O Hf O O Hf O O O Hf O Hf O O O O O Hf O O O Hf O O O O Hf Hf O Hf Hf Hf O O O Hf O O O O O Hf Ta O O Ta Ta O O O O O O Ta O O O O O O O Mo O Ta O O O O Ta Mo O", "tags": "01110100010100111001001000001100110001001010111011101010000110101111011111221112112122221122211211111212211122222222111112111212122112122221122211111111111111111111111111111", "positions_angstrom": [[2.293, 9.936, 7.168], [7.715, 0.581, 10.119], [5.288, 7.579, 11.965], [2.757, 5.242, 10.889], [10.026, 10.475, 7.373], [9.126, 6.245, 11.899], [7.614, 9.796, 6.064], [3.198, 8.731, 6.574], [0.568, 2.601, 8.641], [3.81, 1.194, 12.413], [9.346, 1.275, 5.276], [3.921, 10.297, 11.583], [1.461, 1.271, 8.649], [9.196, 4.045, 5.408], [6.011, 2.495, 11.975], [6.784, 6.686, 9.598], [5.723, 8.07, 14.878], [6.15, 9.936, 8.22], [1.002, 10.329, 8.068], [7.36, 2.862, 12.805], [3.392, 6.002, 7.45], [3.493, 7.612, 7.727], [7.471, 4.463, 12.906], [0.441, 7.893, 5.774], [5.853, 1.203, 6.258], [0.282, 7.858, 7.415], [1.754, 5.787, 7.516], [6.083, 5.442, 6.716], [8.241, 7.504, 9.765], [4.921, 0.191, 10.337], [0.398, 6.431, 8.226], [9.341, 2.633, 6.197], [7.011, 5.384, 10.549], [3.863, 2.944, 10.395], [2.081, 8.043, 5.502], [0.166, 2.857, 7.099], [4.703, 9.292, 6.092], [3.019, 4.148, 9.712], [6.062, 10.117, 6.604], [10.09, 9.16, 5.192], [3.921, 3.871, 12.823], [6.029, 2.026, 8.719], [3.208, 5.281, 12.447], [9.2, 10.286, 5.968], [0.89, 9.364, 9.338], [1.525, 3.731, 9.255], [0.777, 9.703, 10.901], [9.614, 5.577, 7.63], [10.296, 0.473, 11.155], [4.408, 2.621, 11.905], [9.716, 2.391, 9.537], [6.267, 6.156, 8.158], [4.183, 6.552, 12.548], [4.55, 5.86, 6.249], [2.336, 9.854, 11.393], [10.116, 6.56, 5.262], [7.469, 5.895, 5.942], [5.995, 3.833, 6.719], [8.076, 2.392, 7.177], [6.218, 0.556, 9.421], [4.716, 9.063, 12.299], [9.087, 5.544, 6.053], [9.046, 1.409, 10.654], [3.85, 4.76, 8.42], [10.375, 8.458, 11.464], [7.872, 5.265, 15.352], [5.578, 7.523, 10.34], [9.594, 7.243, 10.715], [6.465, 2.39, 7.202], [8.593, 2.268, 11.939], [0.248, 6.537, 9.798], [7.584, 5.762, 12.032], [7.363, 4.171, 21.132], [9.199, 0.333, 20.626], [5.694, 0.188, 22.853], [9.186, 1.45, 24.432], [8.596, 7.981, 15.084], [2.34, 5.508, 20.708], [4.009, 2.885, 18.917], [7.432, 2.601, 24.861], [2.961, 1.948, 20.27], [10.904, 8.396, 19.248], [10.932, 4.036, 23.33], [10.716, 1.515, 21.083], [5.694, 5.438, 22.848], [10.939, 0.16, 24.806], [2.183, 0.194, 22.848], [5.688, 6.698, 24.429], [5.492, 5.946, 16.184], [4.019, 6.855, 21.081], [10.942, 7.851, 24.859], [9.19, 8.166, 23.046], [5.691, 8.165, 23.04], [10.859, 9.362, 21.142], [5.728, 4.17, 19.199], [5.687, 1.45, 24.432], [6.118, 0.413, 17.054], [5.56, 5.558, 20.705], [8.72, 9.001, 19.132], [7.522, 1.517, 16.055], [4.193, 3.728, 17.003], [2.184, 1.451, 24.431], [0.954, 7.945, 14.638], [2.183, 2.918, 23.039], [2.185, 6.701, 24.426], [3.968, 9.732, 21.128], [0.981, 2.463, 17.972], [8.768, 4.55, 16.924], [7.443, 0.16, 24.804], [5.686, 2.912, 23.037], [3.936, 5.408, 24.791], [10.939, 9.288, 23.332], [9.182, 5.444, 22.849], [3.935, 4.031, 23.327], [9.184, 2.917, 23.041], [2.178, 5.441, 22.846], [2.322, 9.718, 19.066], [3.97, 4.273, 21.23], [7.507, 9.614, 21.289], [10.117, 9.014, 15.746], [5.831, 9.087, 19.46], [3.936, 7.848, 24.857], [3.512, 1.301, 17.701], [5.89, 0.169, 20.784], [11.018, 4.575, 21.147], [7.437, 5.409, 24.805], [9.969, 6.799, 19.849], [7.436, 7.85, 24.862], [3.853, 8.288, 19.576], [7.442, 9.284, 23.335], [9.194, 0.193, 22.85], [1.852, 0.498, 20.79], [9.189, 5.318, 20.709], [7.435, 4.035, 23.332], [5.071, 6.635, 18.809], [10.934, 2.602, 24.859], [3.936, 0.159, 24.799], [9.188, 6.698, 24.433], [3.935, 2.6, 24.857], [2.049, 7.222, 19.594], [6.697, 8.477, 17.047], [2.188, 8.168, 23.035], [10.933, 5.41, 24.801], [3.939, 9.284, 23.332], [7.13, 6.952, 15.765], [7.557, 1.599, 20.886], [9.03, 0.162, 16.288], [4.172, 5.509, 17.37], [7.278, 7.91, 18.887], [7.313, 6.674, 20.369], [1.053, 0.124, 16.446], [7.205, 3.102, 17.377], [9.426, 2.607, 16.418], [8.811, 4.23, 19.026], [3.863, 10.247, 15.437], [1.332, 6.206, 15.13], [6.626, 0.0, 14.668], [7.399, 2.39, 14.322], [10.727, 8.079, 17.278], [6.709, 7.033, 12.604], [1.984, 5.45, 13.518], [7.925, 6.464, 17.592], [8.746, 1.556, 18.771], [10.288, 1.339, 17.569], [2.994, 4.767, 18.948], [7.291, 2.924, 19.444], [5.644, 1.703, 19.434], [3.964, 8.74, 17.472], [10.604, 0.069, 18.92], [2.72, 6.254, 16.341], [2.847, -0.244, 17.141], [5.58, 9.668, 15.787], [10.512, 5.27, 16.005]]}, "run_times": ["melt and quench of 2 cells with the learned potential PET-MAD, 64 runs (173 atoms): 2,261 to 5,002 s each on 4 vCPUs (AMD EPYC, Intel Xeon).", "r²SCAN relaxation, 128 runs (173 atoms): 143 to 1,154 s each on 16 vCPUs (AMD EPYC, Intel Xeon).", "HSE06 single point, 4 runs (173 atoms): 465 to 1,065 s each on 16 vCPUs (AMD EPYC, Intel Xeon)."]}